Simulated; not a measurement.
{"fragment": "SiH4", "formula": "SiH4", "covered_by": "Mo*, 24 in the cell, or 17.7 a nm²", "face": "Mo₃Si(110)", "about": "Part of a network of reactions for the thermal atomic layer deposition of Mo3Si on itself. The slab was cut from the crystal at rev-vdW-DF2's lattice (a = 4.891 Å), and is 6.7 Å thick, with its lowest 44% of atoms held and Si outermost. In rev-vdW-DF2 it had the lowest surface energy of 15 endings of 5 low-index faces that aren't polar, each in its smallest cell, at chemical potentials midway between those of the film's equilibria with its two neighbouring solids. In rev-vdW-DF2's tests of this slab with Cl, CO and an adatom, a finer k-mesh than the energies' moved an energy of adsorption by up to 0.008 eV (0.5%), a wider cell (where the site was the same) by 0.005 eV (0.3%), and more held layers by 0.05 eV (3.1%), where the percentages are of those energies' mean size.", "method": "Plane-wave PAW DFT in our DFT code. rev-vdW-DF2 made the structures and vibrations, from starts that learned potentials proposed, and r²SCAN+rVV10, optB88-vdW and RPBE are single points on those structures. optB88-vdW is close kin to rev-vdW-DF2, so their agreement shows little. RPBE has no dispersion, so it binds large fragments too weakly, to the slab and to each other. A star marks what is adsorbed. Energies are electronic, with no zero-point energy unless they say so. PET-MAD ran with D3 dispersion. The slab is Mo48Si24, with its lowest 32 atoms held, in a cell of 1.35 nm² by 27.5 Å, with a dipole correction. Its k-mesh is 2×2 shifted for structures and 3×3 shifted for energies, which are extrapolated from a Gaussian smearing of 0.2 eV. Each energy had a search for lower electronic states. rev-vdW-DF2's also tested for a magnet, and the other methods have spin only where it found one. In a bond or a structure the slab's atoms are marked (s) and the layer's (l), and z is from the slab's highest atom under the layer alone. Atoms count as bonded within 1.22 times the sum of their covalent radii plus 0.1 Å, and hollows of different stacking aren't told apart. The layer serves as the surface. Its atoms stay near their places in the lowest arrangement found in which all touch the slab, and none of the slab's moves by over about 1.8 Å. Each energy is taken against that layer alone. Whatever the equation names is added to the whole layer. Whether such a layer would form, or last at a process's temperature, isn't tested here.", "the_layer_alone_in_rev-vdW-DF2": {"copies_by_their_bonds": {"Mo to 3 Mo and 3 Si": 8, "Mo to 2 Mo and 2 Si": 8, "Mo to 1 Si": 8}, "contacts_of_bonding_length_between_copies": {"Mo–Mo": 80}}, "known_errors": ["Against 9 binding energies of H, O and small molecules on Ru, Rh and Ir, derived from measurements, the mean absolute error was 0.33 eV (29% of the mean size) in rev-vdW-DF2, 0.49 (43%) in r²SCAN+rVV10, 0.33 (29%) in optB88-vdW and 0.29 (25%) in RPBE. In rev-vdW-DF2, all of them were too strong. RPBE's error is mostly that of NH₃ and two alkanes, which it binds too weakly or not at all. In rev-vdW-DF2, 7 differences between them of over 0.2 eV (0.61 on average) were 25% off, and 100% had the right sign. So rev-vdW-DF2 missed our pass mark (0.2 eV and 25%, with differences under 50% off and 85% right in sign). Trends between faces are barely tested. No measured case had a halogen, a precursor or a large ligand, or was on Mo or a compound.", "That check is of clean faces. Among spectators only two values were checked, water's binding among O on Ru and CO's barrier to burning among O on Rh (with 0.44 of a layer, against the measured 0.5), and the mean absolute error was 0.18 eV (20% of the mean size) in rev-vdW-DF2, 0.33 (37%) in r²SCAN+rVV10, 0.18 (21%) in optB88-vdW and 0.27 (30%) in RPBE. These are too few for a pass.", "A lower arrangement may exist. A fragment that is no step's reactant has seldom had such a start.", "Of 161 random states and tops on covered faces, a search twice as long from another seed found one lower by over 0.1 eV for 29 (18%), by 1.12 eV at most, and only a higher one for 25. It found one for 1 of the 2 that had none.", "In 14 random cases with no spin in the narrower cells, VASP's r²SCAN+rVV10 gave the saddles' heights over their two ends within 0.008 eV of this program's on average (1.0% of their mean size), and 0.04 eV at worst."], "search": "The learned potential PET-MAD relaxed 32 starts. The starts brought the free molecule down onto the layer, so a lower form may lie behind a barrier. Another learned potential relaxed the lowest again, with more starts. DFT relaxed 4 of the proposed structures.", "outcome": "No minimum was found in which it and the layer both stay whole. In rev-vdW-DF2 the lowest of the starts that broke gave SiH* + 3 H*.", "run_times": ["a search for a fragment's layers with the learned potential PET-MAD (100 atoms): 3,486 s on 16 vCPUs (AMD EPYC).", "anneals by molecular dynamics, and relaxations with a learned potential, and not DFT (96 atoms): 92 s on one shared H100.", "relaxations with a learned potential, and not DFT, 2 runs (96 to 101 atoms): 1 to 19 s each on one shared H100.", "rev-vdW-DF2 relaxation of a slab in our DFT code, 8 runs (96 to 101 atoms): 214 to 779 s each on 16 vCPUs (AMD EPYC).", "rev-vdW-DF2 single point on a slab in our DFT code, with a search for lower electronic states, 3 runs (96 atoms): 47 to 643 s each on 16 vCPUs (AMD EPYC, Intel Xeon).", "a search for a fragment's poses with the learned potential PET-MAD (101 atoms): 265 s on 16 vCPUs (AMD EPYC).", "r²SCAN+rVV10 single point on a slab in our DFT code, with a search for lower electronic states (96 atoms): 383 s on 16 vCPUs (Intel Xeon).", "optB88-vdW single point on a slab in our DFT code, with a search for lower electronic states (96 atoms): 114 s on 16 vCPUs (Intel Xeon).", "RPBE single point on a slab in our DFT code, with a search for lower electronic states (96 atoms): 61 s on 16 vCPUs (AMD EPYC)."]}